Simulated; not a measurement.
{"film": "amorphous In–Ga–Zn oxide (In:Ga:Zn = 4:2:3)", "defect": "one H in an oxygen vacancy", "method": "Plane-wave PAW DFT in VASP 6.6.1, with the potentials In_d, Ga_d_GW, Zn, O and H, at 450 eV, in a periodic amorphous cell of about 72 metal atoms, made self-consistent at the one k-point (¼, ¼, ¼). Each run begins with a rough one in PBEsol, which in a charged cell gives a BRMIX warning, as it starts from neutral atoms. Every run is a single point at a structure that r²SCAN relaxed in our DFT code, in a cell that a learned potential had quenched. A defect's structure is a minimum from a search about one site. It needn't be the lowest there, nor its charge the stable one. The cell has one defect for about 100 O, and a uniform background cancels any charge. Its O are matched to the perfect film's by the least movement, which also names any vacant site, and a distance from the defect is from the nearest of that site and its H. r²SCAN and LAK are meta-GGAs, and HSE06 is a screened hybrid. A quadrupole coupling, as NMR sees it, is C_Q = eQV_zz/h, where V_zz is the largest principal value in size of the electric field gradient at the nucleus, with the atoms at rest and no spin. η is that tensor's asymmetry, from 0 to 1, and near 1 the sign of C_Q means little. Q is 2.85783 for ²H, −25.58 for ¹⁷O, 772 for ¹¹⁵In, 107 for ⁷¹Ga and 122 for ⁶⁷Zn, in mb (Pyykkö, Mol. Phys. 116, 1328, 2018), the last good to 8%. The cores are frozen, so their polarisation is left out. The atoms described are any H, any hydroxyl's O, the nearest metal to any H on metal and, where electrons are trapped, the nearby metal or pair of metals whose spheres gain most s electrons in r²SCAN. Beside an H, those must also match the metals that hold the electrons in our DFT code. If that leaves no O or no metal, the most changed one is added, which is that within 4 Å whose 1s level the defect moves most, up or down. In, Ga and Zn count as bonded to O within 2.65, 2.35 and 2.5 Å, and to H within 2.45, 2.2 and 2.25, and H to O within 1.3.", "film's_making": "The film is modelled by 6 cubic, periodic and stoichiometric cells of 168 atoms, with no surface and no hydrogen of their own. A learned potential cooled each from a melt, at 10 K/ps from 1,900 to 700 K, at no pressure. 2 more of this film's cells were dropped for beginning to crystallise. r²SCAN relaxed the cells to zero pressure, though a cube keeps a shear stress of about 1 GPa, and aged them: it put a vacancy (neutral, and +2) or a proton at each O, or a hydride beside each metal atom, relaxed, undid that and relaxed again, and kept any form that was over 0.04 eV lower with no O–O or metal–metal bond. A wider search can still find lower ones. A sputtered or ALD film isn't made so, and its structure may differ.", "known_errors": "Against PySCF's r²SCAN with all electrons in 11 small molecules, the gradients at In, Ga and Zn were on average 10 to 12% too small with the usual potentials, and 2 to 4% with semicore ones, which free the next s and p shells. With either they were about 4% too small at O, and 3% too large at H. In four cells of amorphous InGaZnO₄, semicore potentials raised In's by 10%, Ga's by 9% and Zn's by 4%. No value here is corrected for that. In five defects' cells with the usual potentials, a cutoff of 600 eV or four k-points moved an element's in r²SCAN by under 1% on average. No larger cell was tried, and no second code has repeated a film.", "lab_check": "Against seven measured couplings of Zn, Ga and O in crystalline oxides and hydroxides, r²SCAN's median miss was 20%, which misses our bar of 15%, LAK's 20% and HSE06's 18%. r²SCAN's were 20 to 26% too small at three Ga, 43% at the one Zn, and up to 17% too large at three O. With semicore potentials, which we tried afterwards, its median miss was 18%. We found none at In or H, or in a film.", "series": "Quadrupole couplings: single H atoms in oxygen vacancies in amorphous In–Ga–Zn oxide (In:Ga:Zn = 4:2:3)", "cell": {"name": "cell 2, site 113", "atoms_with_no_defect": "In32 Ga16 Zn24 O96", "side_Å": 12.93, "film's_density_g/cm³": 6.04}, "charge": "+1", "hydrogen_is": "H on metal", "metals_about_the_vacant_site_in_the_perfect_film": "In3", "atoms_within_4_Å_of_the_defect_or_described_below,_by_their_numbers_in_this_cell,_xyz_in_Å": "the vacant site: -0.10 -0.21 0.22; H 167: 0.00 0.00 0.00; In 14: -0.38 1.74 0.56; In 3: 0.24 -0.98 -1.79; In 15: -0.10 -1.49 2.07; O 94: 1.01 -2.30 -0.16; O 141: -2.17 -1.00 1.64; O 87: 1.88 -0.81 2.08; O 88: -2.11 1.82 -0.70; O 109: 1.70 2.19 0.76; O 136: -1.58 -1.92 -1.64; Ga 44: 2.58 -1.55 0.55; O 112: 0.28 2.74 -1.33; Zn 57: -2.64 -1.97 0.01; O 158: 1.77 0.22 -2.61; In 16: 2.46 1.74 -1.15; O 159: -1.37 0.42 -2.90; O 120: 3.23 -0.33 -0.61; Ga 36: -1.13 2.24 -2.43; O 95: -1.18 2.43 2.29; O 153: -0.33 -3.60 1.80; O 110: -0.55 -1.08 4.02; Ga 41: 0.66 -4.12 0.24", "nuclei": [{"nucleus": "²H of atom 167", "is": "an H on metal", "neighbours_(and_how_many_O_each_metal_has)": "In at 1.86 Å (4 O), In at 2.05 Å (5 O); nearest O at 2.52 and 2.87 Å", "C_Q_MHz": {"r²SCAN": 0.05, "LAK": 0.052, "HSE06": 0.051}, "η": {"r²SCAN": 0.39, "LAK": 0.39, "HSE06": 0.4}}, {"nucleus": "¹⁷O of atom 94", "is": "the most changed O within 4 Å", "neighbours_(and_how_many_O_each_metal_has)": "Ga at 1.87 Å (4 O), Ga at 1.90 Å (4 O), In at 2.23 Å (5 O), In at 2.62 Å (5 O)", "from_the_defect_Å": 2.4, "in_the_perfect_film": "Ga at 1.85 Å (4 O), Ga at 1.85 Å (4 O), In at 2.21 Å (6 O)", "moved_from_there_Å": 0.47, "in_the_perfect_film_in_r²SCAN": {"C_Q_MHz": 4.72, "η": 0.47}, "C_Q_MHz": {"r²SCAN": 3.12, "LAK": 2.89, "HSE06": 3.3}, "η": {"r²SCAN": 0.68, "LAK": 0.71, "HSE06": 0.66}}, {"nucleus": "¹¹⁵In of atom 14", "is": "the nearest metal to an H on metal", "neighbours": "O at 2.03, 2.14, 2.14 and 2.23 Å; H at 1.86 Å; nearest metal Ga at 3.12 Å", "from_the_defect_Å": 1.86, "in_the_perfect_film": "O at 2.04, 2.05, 2.15, 2.16 and 2.23 Å; nearest metal Ga at 3.11 Å", "moved_from_there_Å": 0.06, "in_the_perfect_film_in_r²SCAN": {"C_Q_MHz": -158, "η": 0.84}, "C_Q_MHz": {"r²SCAN": 240, "LAK": 238, "HSE06": 257}, "η": {"r²SCAN": 0.63, "LAK": 0.62, "HSE06": 0.62}}], "other_atoms_within_4_Å": {"columns": "the atom (and its neighbours), its distance from the defect in Å, C_Q in MHz in the perfect film in r²SCAN, the same here in r²SCAN, LAK and HSE06, and η here in r²SCAN", "rows": ["In 3 (5 O and 1 H, was 6 O) 2.05 203 -288 -288 -308 0.34", "In 15 (5 O) 2.25 -162 217 216 229 0.32", "O 141 (InGaZn) 2.63 4.76 -5.38 -5.13 -5.63 1.00", "O 87 (In2Ga) 2.78 6.28 6.02 5.62 6.25 0.52", "O 88 (In2Ga) 2.87 4.20 4.54 4.21 4.78 0.73", "O 109 (In3) 2.88 5.34 5.49 5.05 5.79 0.29", "O 136 (InGaZn2) 2.94 2.27 3.23 2.98 3.35 0.34", "Ga 44 (4 O) 3.02 6.6 12.9 13.0 13.4 0.22", "O 112 (In3Ga) 3.05 2.78 2.75 2.60 2.84 0.87", "Zn 57 (4 O) 3.10 25.2 21.2 21.6 21.8 0.43", "O 158 (In3Zn) 3.16 -3.31 -3.87 -3.71 -4.00 0.46", "In 16 (6 O) 3.22 -251 -268 -264 -284 0.34", "O 159 (InGa2Zn) 3.24 -1.79 -1.67 -1.56 -1.79 0.81", "O 120 (In2GaZn) 3.30 -2.57 -2.68 -2.55 -2.79 0.56", "Ga 36 (5 O) 3.50 13.4 12.7 13.1 13.1 0.42", "O 95 (InZn2) 3.52 3.92 4.15 3.85 4.35 0.66", "O 153 (InGa2) 3.75 5.40 4.68 4.48 4.81 0.39", "O 110 (In3) 3.92 6.24 6.19 5.71 6.46 0.28", "Ga 41 (4 O) 3.99 18.4 23.7 23.6 24.5 0.30"]}, "run_times": ["r²SCAN ground state, with core levels and field gradients, in VASP, 2 runs (168 atoms): 508 to 720 s each on 16 vCPUs (AMD EPYC, Intel Xeon).", "LAK ground state, with core levels and field gradients, in VASP (168 atoms): 877 s on 16 vCPUs (AMD EPYC).", "HSE06 ground state, with core levels and field gradients, in VASP (168 atoms): 2,960 s on 16 vCPUs (Intel Xeon)."]}